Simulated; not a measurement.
{"formula": "LiCl", "space_group": "Fm-3m", "property": "relaxed structure and ground state", "method": {"name": "MS2", "program": "VASP 6.6.1", "in_general": "The crystal is relaxed with density functional theory in VASP, a plane-wave PAW code, using MS2, a meta-GGA functional, with spin. DFT starts from a learned potential's guess (PET-MAD or PET-OMat) where that lies near the starting structure, and from the starting structure too where the guess goes far. A few collinear magnetic orders are tried wherever a moment survives, and the relaxation keeps the starting symmetry unless such an order lowers it. All this is at 0 K, for perfectly ordered crystals, without zero-point energy, spin–orbit coupling, a Hubbard U or long-range dispersion forces. VASP gives the energies, forces and stresses, and our own optimiser moves the atoms and the cell, with the stress corrected for the finite cutoff. In our tests, runs on one structure settled in states up to 0.17 eV per atom apart, and volumes were up to 8% too small."}, "structure": {"cell": {"a": 5.086}, "sites": [["Li", "4a", 0, 0, 0], ["Cl", "4b", 0.5, 0.5, 0.5]], "relaxed_in": "MS2", "starting_structure": "a measured one from the Crystallography Open Database", "before_relaxation": {"space_group": "Fm-3m", "cell": {"a": 5.143}, "sites": [["Li", "4a", 0, 0, 0], ["Cl", "4b", 0.5, 0.5, 0.5]]}}, "values": {"volume_Å3_per_atom": 16.44, "density_g_per_cm3": 2.14, "formation_energy_eV_per_atom": -1.946, "band_gap_eV": 7.37, "least_direct_gap_eV": 7.37, "magnetic_order": "none"}, "measured": ["Measured at an unlisted temperature: a = 5.143 Å (Physikalische Zeitschrift 24, 209, 1923; COD 1010326). Cells that old were often given in kX units, and so may be 0.2% too short. The relaxed volume is 3.3% smaller."], "notes_on_the_results": {"notes": ["Relaxed LiCl: space group Fm-3m, 2 atoms in the primitive cell, 16.44 Å³ per atom, 2.14 g/cm³", "Neighbours: Li has 6 Cl at 2.54 Å [LiCl₆ octahedron]. Cl has 6 Li at 2.54 Å. The shortest Li–Li distance is 3.60 Å.", "Formation energy: −1.946 eV per atom, from bcc Li (space group Im-3m) and Cl₂ molecules.", "Magnetism: no moments survive from a start with parallel spins.", "Band gap (MS2): 7.37 eV, direct, at Γ. The valence bands are as high at a point near k = (0.11, 0.11, 0), to within 0.01 eV. Here k is in the reciprocal axes of the conventional cell."]}, "run_times": {"this_calculation": ["VASP, MS2 single point, 2 runs (2 atoms): 18 s (9×9×9 k-mesh) and 20 s (5×5×5 k-mesh, spin-polarised, light settings) on 4 vCPUs (AMD EPYC).", "The learned potential PET-OMat, finite-difference Hessian to precondition DFT's relaxation (2 atoms): 8 s on 4 vCPUs (AMD EPYC).", "VASP, MS2 relaxation (2 atoms, 5×5×5 k-mesh, 2 steps): 33 s on 4 vCPUs (AMD EPYC).", "VASP, MS2 single point with band energies (2 atoms, 7×7×7 k-mesh, bands at 81 k-points): 43 s on 4 vCPUs (AMD EPYC).", "Together these used 8.1 vCPU-minutes."]}}